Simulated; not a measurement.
{"formula": "Rb2HgSe2", "space_group": "Ibam", "property": "Bader charges", "method": {"name": "r²SCAN+rVV10, with Bader's analysis of the density", "program": "our DFT code", "known_error": "In our tests on over 100 crystals, our DFT code's and VASP's mean charges of an element differed by 0.01 e in the median, and by about 0.3 e at most, in perchlorates, where our DFT code's match a calculation with all the electrons."}, "notes": ["A Bader charge is not an oxidation state: in a salt it's usually smaller, and in an alloy it also counts how the atoms share the space.", "Our own script averages the atoms' charges, and gives any maximum of the density on a bond between two like atoms of a non-metal or metalloid to those atoms.", "The values leave out spin–orbit coupling.", "The remaining notes are on the crystal's structure and ground state.", "The gap in r²SCAN+rVV10 is typically 20 to 30% too narrow, by our tests."], "values": {"mean_charges_e": {"Rb": 0.8, "Hg": 0.31, "Se": -0.96}, "mean_basin_volumes_Å3": {"Rb": 30.5, "Hg": 23.8, "Se": 43.9}}, "structure": {"cell": {"a": 7.201, "b": 13.849, "c": 6.979}, "sites": [["Rb", "8j", 0.1776, 0.3569, 0], ["Hg", "4a", 0, 0, 0.25], ["Se", "8j", 0.1995, 0.1083, 0]], "relaxed_in": "r²SCAN+rVV10", "starting_structure": "a calculated one from the Alexandria database"}, "ground_state": {"method": "r²SCAN+rVV10", "program": "our DFT code", "energy_above_hull_meV_per_atom": 8, "magnetic_order": "none"}, "notes_on_the_results": {"notes": ["The remaining notes are on the crystal's structure and ground state.", "The crystal lies 8 meV per atom above another structure of this formula, one built by analogy with a form of Cs₂HgSe₂, in space group Pbam."]}, "run_times": {"this_property": ["Our DFT code, r²SCAN+rVV10 single point with Bader charges (10 atoms, 135 k-points): 48 s on 4 vCPUs (Intel Xeon)."]}}